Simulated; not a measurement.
{"formula": "RbSr2IO6", "space_group": "R-3", "property": "band gap", "method": {"name": "HSE06, without phonons or spin–orbit coupling, but for the values that name the coupling", "program": "dft", "known_error": "In our tests on crystals other than halides to which it gave 4 to 6 eV, HSE06 missed 14 measured band gaps by 0.4 eV on average, nearly always too narrow, and 28 edges of absorption by as much, either way."}, "notes": ["The change that spin–orbit coupling makes to the gap is from HSE06 made self-consistent with it.", "Coordinates of k are in the reciprocal axes of the conventional cell."], "structure": {"cell": {"a": 6.297, "c": 14.43}, "sites": [["Rb", "3a", 0, 0, 0], ["Sr", "6c", 0, 0, 0.2707], ["I", "3b", 0, 0, 0.5], ["O", "18f", -0.0025, 0.2411, 0.423]], "relaxed_in": "r²SCAN", "starting_structure": "a calculated one from the Alexandria database"}, "values": {"band_gap_eV": 4.56, "gap_type": "indirect", "valence_top_at": "zone-boundary point k = (0.5, 0, 0.5)", "conduction_bottom_at": "Γ", "least_direct_gap_eV": 4.92, "least_direct_gap_at": "Γ", "band_gap_with_spin_orbit_eV": 4.56, "least_direct_gap_with_spin_orbit_eV": 4.92}, "ground_state": {"method": "r²SCAN", "program": "dft", "energy_above_hull_meV_per_atom": 32, "band_gap_eV": 3.42, "band_gap_with_spin_orbit_eV": 3.42, "magnetic_order": "none"}, "notes_on_the_results": {"notes": ["The remaining notes are on the crystal's structure and ground state.", "The crystal lies 32 meV per atom above another structure of this formula, one built by analogy with a form of NaSr₂IO₆, in space group P2_1/c."]}, "run_times": {"this_property": ["HSE06 single point with band energies, 2 runs (10 atoms, 3×3×3 k-mesh): 9 s (bands at 1 k-point) and 11 s (bands at 3 k-points) on 16 vCPUs.", "HSE06+SOC single point with band energies (10 atoms, 3×3×3 k-mesh, bands at 1 k-point): 51 s on 16 vCPUs (Intel Xeon 6975P-C).", "Together these used 19 vCPU-minutes."]}}